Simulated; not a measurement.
{"formula": "LaRh3Bi2", "space_group": "P2_1/m", "property": "Bader charges", "method": {"name": "r²SCAN, with Bader's analysis of the density", "program": "our DFT code", "known_error": "In our tests on over 100 crystals, our DFT code's and VASP's mean charges of an element differed by 0.01 e in the median, and by about 0.3 e at most, in perchlorates, where our DFT code's match a calculation with all the electrons."}, "notes": ["Sites are numbered by element in the order of the structure's list, and are given only where an element's atoms differ by 0.05 e or more.", "A Bader charge is not an oxidation state: in a salt it's usually smaller, and in an alloy it also counts how the atoms share the space.", "Our own script averages the atoms' charges, and gives any maximum of the density on a bond between two like atoms of a non-metal or metalloid to those atoms.", "Electrons between the atoms, as in an electride, count as an atom's unless the density has a maximum there.", "The values leave out spin–orbit coupling."], "values": {"mean_charges_e": {"La": 1.48, "Rh": -0.61, "Bi": 0.18}, "charges_of_unlike_sites_e": {"Rh1": -0.52, "Rh2": -0.65, "Rh3": -0.66, "Bi1": 0.15, "Bi2": 0.21}, "mean_basin_volumes_Å3": {"La": 22.0, "Rh": 20.2, "Bi": 24.5}}, "structure": {"cell": {"a": 4.788, "b": 5.175, "c": 10.617, "beta": 91.07}, "sites": [["La", "2e", 0.2407, 0.25, 0.2167], ["Rh", "2e", 0.2573, 0.25, 0.6116], ["Rh", "2e", 0.7656, 0.25, 0.7413], ["Rh", "2e", 0.8019, 0.25, 0.0169], ["Bi", "2e", 0.2783, 0.25, 0.8782], ["Bi", "2e", 0.752, 0.25, 0.4816]], "relaxed_in": "r²SCAN", "starting_structure": "a calculated one from the Alexandria database"}, "ground_state": {"method": "r²SCAN", "program": "our DFT code", "energy_above_hull_meV_per_atom": 68, "magnetic_order": "none"}, "run_times": {"this_property": ["Our DFT code, r²SCAN single point with Bader charges (12 atoms, 336 k-points): 26 s on 16 vCPUs (Intel Xeon)."]}}